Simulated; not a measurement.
{"formula": "LaTiO3", "space_group": "Pnma", "property": "altermagnetism and spin splitting", "method": {"name": "r²SCAN+U (U = 1.4 eV on Ti)", "program": "dft", "known_error": "Its classing of a given order agreed with a second analysis for all 137 antiferromagnets in our tests, and r²SCAN overstated the largest splitting by 40% in the one metal that we set against photoemission (Yang et al., arXiv:2405.12575)."}, "notes": ["A mean splitting is over a k-mesh with points where symmetry allows no splitting, which in our tests made it typically 5% too low, and can hide most of a small one.", "The search can miss an order that alternates from cell to cell, which would be no altermagnet. In our tests on 166 altermagnets that such a search had put below all other sorts of order, a missed one cut that lead by over 25% in a quarter of them, and lay below the altermagnet in two.", "The remaining notes are on the crystal's structure and ground state.", "r²SCAN+U can choose the wrong magnetic order, or give one to a crystal that really has none.", "A U can give moments to a compound with one d electron that really has none, as it does the metal SrVO₃, and VO₂, whose ions really pair."], "caution": "The crystal's structure or ground state is in some doubt; see the notes after the results.", "structure": {"cell": {"a": 5.639, "b": 7.962, "c": 5.62}, "sites": [["La", "4c", 0.052, 0.25, 0.492], ["Ti", "4a", 0, 0, 0], ["O", "4c", 0.4903, 0.25, 0.5851], ["O", "8d", 0.2001, 0.5425, 0.7094]], "relaxed_in": "r²SCAN+U (U = 1.4 eV on Ti)", "starting_structure": "a measured one from the Crystallography Open Database"}, "values": {"is_altermagnet": true, "largest_spin_moment_within_a_sphere_μB": 0.65, "wave_type": "d", "mean_splitting_in_the_top_1_eV_of_filled_states_eV": 0.008, "mean_splitting_in_the_bottom_1_eV_of_empty_states_eV": 0.009, "largest_splitting_in_those_filled_states_eV": 0.025, "is_clearly_below_other_sorts_of_order": true, "best_other_order_less_best_altermagnet_meV_per_magnetic_atom": 2.3}, "measured": ["Measured: ordered moment 0.46 μB (orthorhombically distorted perovskite, for Ti, neutron scattering).", "Measured: ordered moment 0.46 μB (orthorhombic, for Ti)."], "ground_state": {"method": "r²SCAN+U", "program": "dft", "energy_above_hull_meV_per_atom": 0, "magnetic_order": "antiferromagnetic"}, "notes_on_the_results": {"notes": ["In the calculated order, spins are opposed in 1/3 of the Ti–Ti pairs at 3.98 Å and in 2/3 at 5.63 Å. The real crystal's pattern can be another.", "It is an altermagnet, of d-wave type. No translation or inversion takes one spin's atoms to the other's, but a twofold screw rotation does. So the two spins' bands are split, with a sign that changes across two surfaces through Γ. Of the orders that were searched, the best that isn't an altermagnet lies 2.3 meV per Ti higher. That compares the best order of each sort on the structure and k-points of the search's rougher runs, and so leaves out what each gains by relaxing.", "The splittings leave out spin–orbit coupling, and are between each band and the same band of the other spin at its k-point. The largest splitting found in the top 1 eV of the filled states is 0.025 eV, between −0.10 and −0.08 eV from the valence top, at a point near k = (0.42, 0.17, 0.08). Bands are paired in order of energy, which understates a splitting where they cross. Here k is in the reciprocal axes of the conventional cell.", "The remaining notes are on the crystal's structure and ground state.", "The lowest calculated mixture of competing phases rests on the fitted energy of Ti, with which that metal's compounds are usually off by 0.1 eV for each of its atoms, and seldom by over 0.3. Alloys and other metal-rich compounds of Ti are left out in r²SCAN+U, and one of them might lower the mixture."]}}